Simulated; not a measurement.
{"material": "amorphous Sb₂₃Si₁₅Se₅₄S₈", "family": "infrared chalcogenide glasses", "design": {"base": "Se", "second": "Sb", "second_percent": 23, "third": "Si", "third_percent": 15, "fourth": "S", "fourth_percent": 8}, "nominal_atomic_percent": {"S": 8.0, "Sb": 23.0, "Se": 54.0, "Si": 15.0}, "method": "One cell of this glass, which learned potentials quenched from the melt and DFT then relaxed. One cell's values scatter about the glass's. The melts were cooled under a load, which was chosen to bring six trial glasses near their measured densities. So fast a quench leaves more disorder than a real glass has, and the composition may really crystallise or unmix. VASP then calculated the cells in r²SCAN+rVV10 at one k-point, without spin. A cell counts as relaxed if no force is over 0.15 eV/Å. A learned potential proposes how the ions follow a strain or a field, and directions in which it slides are pinned. That can leave one cell's modulus a fifth too high. The moduli are Voigt's averages, an upper bound. Neighbours are counted within 0.4 Å of the sum of their covalent radii but not across four-membered rings, and their means are over the atoms. The mean bond length averages each kind of bond's median. The formation energy is from the elements' crystals and molecules, whose runs had their own cutoff and k-meshes, with no correction. The electrons' responses are plain r²SCAN's. The spectrum is of independent electrons on a finer mesh, with the empty bands raised by HSE06's shift. Tauc's line is fitted where α is 100,000 to 400,000 per cm. The index is at 1550 nm, from that spectrum alone. The index leaves out the defects' absorption, below the Tauc gap or under 0.25 eV in r²SCAN. A nearly gapless cell's index can be a fifth from the others'.", "check_against_measurements": {"summary": "Against measurements on chalcogenide films and glasses, this method's mean error, and its root-mean-square error in a change, were: density 3% low and 4% (32 cases, and 1 with no value); Young's modulus 14% low and 20% (32 cases); index 7% high and 11% (18 cases); dielectric constant κ 4% high and 24% (8 cases, and 2 with no value); Tauc gap 22% low and 29% (27 cases). Over amorphous materials of all sorts, they were 1% high and 2% for 50 bond lengths, and 1% high and 13% for 53 coordination numbers. Between like materials the Tauc gap did no better than predicting no change. There were too few cases to judge dielectric constant κ. No formation energy or thermal conductivity was compared.", "properties": {"density": {"bar": "met", "least_change_taken_as_resolved": "10%"}, "Young's modulus": {"bar": "missed, with an error in a change of 20%, against a bar of 13% and 44% for predicting no change", "least_change_taken_as_resolved": "22%"}, "refractive index": {"bar": "missed, with an error in a change of 11%, against a bar of 3.5% and 22% for predicting no change", "least_change_taken_as_resolved": "13%"}, "mean bond length": {"bar": "missed, with an error in a change of 2.7% among films, against a bar of 2% and 22% for predicting no change", "least_change_taken_as_resolved": "4%"}, "mean coordination number": {"bar": "missed, with an error in a change of 13% (15% among films), against a bar of 10% and 69% for predicting no change", "least_change_taken_as_resolved": "17%"}}, "failed": {"Tauc gap, between like materials": "an error in a change of 29%, against a bar of 9% and 24% for predicting no change"}}, "atoms_in_the_cell": {"S": 8, "Sb": 24, "Se": 55, "Si": 15}, "density_g_per_cm3": 4.146, "youngs_modulus_gpa": 16.271, "mean_coordination": 2.549, "mean_bond_length_angstrom": 2.461, "formation_energy_ev_per_atom": -0.31, "static_dielectric_constant": 11.869, "refractive_index": 2.612, "tauc_gap_ev": 1.865, "bulk_modulus_gpa": 12.448, "shear_modulus_gpa": 6.345, "electronic_dielectric_constant": 6.548, "hse06_gap_between_levels_at_gamma_ev": 1.752, "failures": [], "structure_from_the_learned_potential": {"cubic_cell_side_angstrom": 14.587, "positions_angstrom": {"S": [[4.373, 12.115, 4.79], [1.391, 5.362, 0.547], [12.039, 10.728, 11.92], [14.272, 3.214, 12.279], [7.356, 11.776, 6.795], [11.029, 3.454, 1.816], [12.563, 0.906, 6.832], [1.739, 1.126, 4.118]], "Sb": [[3.516, 1.583, 5.744], [12.95, 8.101, 14.258], [2.846, 6.439, 7.777], [1.515, 3.278, 2.989], [10.579, 4.308, 4.069], [6.113, 8.54, 9.701], [10.506, 12.085, 10.538], [2.952, 2.894, 12.521], [2.338, 8.842, 9.369], [6.477, 3.606, 14.386], [5.504, 8.274, 1.11], [1.306, 7.652, 14.21], [7.451, 13.959, 13.715], [13.891, 12.327, 11.779], [5.906, 4.345, 10.29], [3.784, 11.572, 12.648], [13.935, 2.673, 9.895], [3.24, 13.609, 1.59], [6.485, 4.061, 5.769], [9.901, 2.054, 13.555], [8.613, 10.92, 1.344], [8.722, 9.598, 12.6], [9.598, 5.871, 10.464], [13.2, 9.496, 3.223]], "Se": [[11.287, 9.4, 6.082], [13.344, 13.946, 13.752], [8.339, 3.883, 9.422], [5.552, 2.192, 12.361], [9.605, 2.206, 5.262], [9.889, 8.559, 14.505], [6.871, 0.255, 5.501], [3.809, 11.052, 1.571], [3.585, 2.822, 1.384], [3.31, 7.876, 5.595], [12.332, 0.328, 3.235], [6.685, 10.306, 14.172], [4.072, 8.309, 11.266], [3.365, 13.994, 13.642], [3.907, 4.104, 5.348], [8.24, 1.228, 0.803], [5.29, 2.351, 8.719], [1.188, 9.095, 3.038], [7.066, 3.534, 3.232], [12.962, 5.108, 9.715], [0.76, 13.106, 2.25], [7.515, 7.203, 11.647], [5.94, 11.914, 10.969], [7.533, 6.622, 1.302], [0.778, 10.959, 13.551], [2.408, 12.063, 10.488], [2.725, 4.406, 10.329], [7.035, 12.924, 2.389], [8.753, 4.382, 13.352], [9.287, 10.164, 9.247], [6.794, 6.555, 5.072], [4.386, 13.684, 7.933], [12.477, 11.108, 1.271], [4.131, 6.189, 2.692], [9.147, 0.106, 8.394], [4.188, 10.099, 7.933], [8.621, 0.671, 11.781], [0.464, 10.338, 6.554], [9.57, 6.85, 8.028], [5.471, 6.349, 8.264], [11.76, 1.277, 10.398], [14.441, 2.341, 1.218], [12.837, 8.683, 9.14], [10.287, 13.07, 5.208], [12.291, 12.553, 8.693], [1.678, 2.032, 7.498], [9.585, 12.507, 14.081], [13.127, 3.791, 4.519], [14.243, 7.008, 5.947], [12.427, 7.327, 2.099], [12.247, 5.686, 13.508], [6.429, 9.386, 3.346], [2.436, 0.933, 10.857], [0.754, 6.896, 11.744], [4.674, 5.6, 13.568]], "Si": [[12.739, 2.499, 2.678], [11.466, 0.073, 8.462], [10.739, 8.785, 8.218], [3.464, 5.026, 0.79], [1.212, 8.567, 5.246], [13.343, 8.869, 6.928], [14.247, 12.312, 0.467], [3.058, 2.412, 9.253], [13.731, 5.269, 11.877], [5.489, 11.437, 3.056], [8.515, 13.576, 6.496], [5.712, 13.004, 6.194], [11.208, 0.59, 5.172], [4.35, 11.894, 9.341], [6.41, 5.679, 3.018]]}}, "structure_relaxed_by_dft": {"cubic_cell_side_angstrom": 14.708, "positions_angstrom": {"S": [[4.507, 12.15, 4.769], [1.433, 5.455, 0.54], [12.234, 10.467, 12.227], [14.315, 3.362, 12.441], [7.528, 11.879, 6.799], [11.047, 3.229, 1.999], [12.648, 0.804, 7.274], [1.95, 1.051, 4.016]], "Sb": [[3.565, 1.6, 5.803], [13.296, 8.286, 14.492], [2.634, 6.534, 7.781], [1.637, 3.239, 2.989], [10.648, 4.357, 4.146], [6.165, 8.402, 9.577], [10.109, 11.552, 11.846], [2.892, 2.979, 12.509], [2.344, 8.962, 9.461], [6.46, 3.648, 14.33], [5.773, 8.422, 1.009], [1.461, 7.723, 14.192], [7.584, 13.886, 13.89], [13.889, 12.057, 11.308], [5.8, 4.355, 10.161], [3.982, 11.526, 12.605], [13.952, 2.713, 10.085], [3.53, 13.693, 1.371], [6.452, 4.132, 5.766], [9.829, 1.97, 13.671], [8.909, 11.112, 1.528], [9.329, 9.01, 13.125], [9.39, 5.877, 10.325], [13.233, 9.882, 3.173]], "Se": [[11.136, 9.836, 6.442], [13.665, 13.845, 13.211], [8.197, 3.847, 9.244], [5.485, 2.257, 12.318], [9.833, 2.361, 5.617], [10.384, 8.926, 0.732], [6.99, 0.234, 5.521], [3.857, 11.081, 1.508], [3.617, 2.866, 1.268], [2.972, 7.939, 5.566], [12.807, 0.478, 3.733], [7.233, 10.285, 14.248], [4.15, 8.292, 11.231], [3.975, 13.99, 13.565], [3.862, 4.137, 5.356], [8.004, 1.242, 0.732], [5.182, 2.242, 8.661], [1.106, 10.059, 3.47], [7.07, 3.541, 3.236], [13.101, 5.173, 9.79], [0.955, 13.544, 1.633], [7.209, 6.84, 11.436], [6.107, 11.848, 10.842], [7.685, 6.618, 1.268], [1.102, 10.877, 13.444], [2.574, 12.161, 10.512], [2.575, 4.336, 10.234], [6.964, 13.088, 2.274], [8.776, 4.339, 13.311], [9.097, 10.12, 9.695], [6.803, 6.597, 5.012], [4.468, 13.689, 7.855], [12.874, 11.419, 1.064], [4.234, 6.292, 2.589], [9.134, 0.158, 8.519], [4.145, 10.107, 7.906], [8.594, 0.558, 11.894], [0.284, 10.506, 7.08], [9.374, 6.996, 7.953], [5.236, 6.287, 8.1], [11.704, 1.47, 10.689], [14.498, 2.463, 1.305], [12.641, 8.585, 9.316], [10.433, 13.338, 5.317], [12.026, 12.637, 9.365], [1.619, 1.865, 7.487], [9.953, 12.882, 14.591], [13.22, 4.093, 4.563], [13.984, 7.447, 5.808], [13.319, 7.464, 2.241], [12.313, 6.024, 13.527], [6.572, 9.484, 3.288], [2.362, 0.916, 10.956], [0.885, 6.877, 11.777], [4.666, 5.648, 13.58]], "Si": [[12.889, 2.593, 2.874], [11.433, 0.056, 8.898], [10.518, 8.919, 8.467], [3.495, 5.097, 0.722], [0.973, 8.975, 5.462], [13.172, 9.108, 7.169], [14.675, 12.379, 14.682], [2.972, 2.298, 9.255], [13.822, 5.413, 11.958], [5.546, 11.509, 2.982], [8.63, 13.733, 6.603], [5.865, 13.057, 6.15], [11.411, 0.705, 5.517], [4.466, 11.918, 9.286], [6.479, 5.704, 2.944]]}}, "run_times": ["melt and quench on a learned NEP in LAMMPS, and an anneal on PET-MAD-S 1.6, 6 runs (98 to 102 atoms): 1,489 to 1,732 s each on 4 vCPUs (AMD EPYC).", "r²SCAN+rVV10 relaxation in VASP, 6 runs (98 to 102 atoms): 1,494 to 3,577 s each on 16 vCPUs (AMD EPYC).", "r²SCAN response to a field in VASP, 4 runs (98 to 102 atoms): 1,871 to 2,769 s each on 16 vCPUs (AMD EPYC).", "r²SCAN+rVV10 force constants in VASP, 4 runs (98 to 102 atoms): 557 to 1,052 s each on 16 vCPUs (AMD EPYC).", "r²SCAN+rVV10 elastic constants in VASP, 6 runs (98 to 102 atoms): 995 to 1,427 s each on 16 vCPUs (AMD EPYC).", "HSE06 levels in VASP, 4 runs (98 to 102 atoms): 200 to 344 s each on 16 vCPUs (AMD EPYC, Intel Xeon).", "r²SCAN optical spectrum in VASP, 4 runs (98 to 102 atoms): 370 to 1,138 s each on 16 vCPUs (AMD EPYC, Intel Xeon)."]}